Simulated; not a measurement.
{"formula": "Sb5Se8", "space_group": "F-43m", "property": "plasma frequency and Fermi velocity", "method": {"name": "r²SCAN+rVV10", "program": "The DFT code and BoltzTraP2 26.3.1", "known_error": "In our tests on 28 metals, its plasma frequencies missed the measured ones by 13% in the median and were mostly too high, most of all in the magnets Fe and FeSn, at 1.7 and 2.6 times the measured."}, "notes": ["BoltzTraP2 interpolated the bands from 29 irreducible k-points. The sums over the Fermi surface are at 300 K, without spin–orbit coupling. The plasma frequency is Drude's, unscreened. All electrons are taken to have one mean free path λ, which isn't calculated. Correlations that make electrons heavier are left out."], "structure": {"cell": {"a": 11.732}, "sites": [["Sb", "4a", 0, 0, 0], ["Sb", "16e", 0.3839, 0.3839, 0.3839], ["Se", "16e", 0.1276, 0.1276, 0.1276], ["Se", "16e", 0.619, 0.619, 0.619]], "relaxed_in": "r²SCAN+rVV10", "starting_structure": "a calculated one from the Alexandria database"}, "values": {"plasma_frequency_eV": 1.12, "rms_fermi_velocity_1e5_m_per_s": 1.82, "resistivity_times_mean_free_path_1e-16_ohm_m2": 74.0}, "ground_state": {"method": "r²SCAN+rVV10", "program": "dft", "energy_above_hull_meV_per_atom": 93, "magnetic_order": "none"}, "notes_on_the_results": {"notes": ["On their own k-mesh, these sums have 0.45 states per eV and atom at the Fermi level."]}, "run_times": {"this_property": ["r²SCAN+rVV10 single point with band energies (13 atoms, 5×5×5 k-mesh, bands at 16 k-points): 27 s on 4 vCPUs (AMD EPYC).", "r²SCAN+rVV10 single point with band energies, 2 runs (13 atoms, 5×5×5 k-mesh): 12 s (bands at 29 k-points) and 55 s (bands at 320 k-points) on 16 vCPUs (AMD EPYC).", "BoltzTraP2, band interpolation and Boltzmann transport, 2 runs (13 atoms, 3 bands): 2 s (16 irreducible k-points) and 2 s (29 irreducible k-points) on 4 vCPUs (Intel Xeon).", "Together these used 20 vCPU-minutes."]}}